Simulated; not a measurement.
{"formula": "YCoO3", "space_group": "Pnma", "property": "point defect", "of": {"defect": "interstitial Y"}, "method": {"name": "HSE06 supercell at one k-point, with the atoms held where r²SCAN left them after a search in PBEsol, and corrected for its size", "program": "VASP 6.6.1, with our DFT code for the band gap and the permittivities, and pydefect 0.10.1 for the correction"}, "notes": ["Charges from +3 to +1 were calculated, in a supercell of 80 atoms whose images lie 10.3 Å apart. There, at one mean-value k-point, away from Γ, VASP relaxed six defect structures with PBEsol, and then, with r²SCAN, the best at each charge that the defect held. A relaxation stops, often at its first step in the second functional, once it is predicted to gain under 4 meV more in the first or 8 meV in the second, and that gain is counted. One that runs out of steps may have up to 50 meV left. The size correction (after Kumagai and Oba) uses a static permittivity of 16.7 to 17.5 by axis.", "The remaining notes are on the crystal's structure and ground state.", "A real form can lie above another if it is made at high pressure or temperature. DFT can also misrank two forms, as r²SCAN puts rutile above anatase, and hcp Co above bcc."], "caution": "Some of these results are doubtful; see the notes after them.", "values": {"stable_charges": null, "transition_levels": null}, "structure": {"cell": {"a": 5.413, "b": 7.358, "c": 5.131}, "sites": [["Y", "4c", 0.0697, 0.25, 0.4816], ["Co", "4a", 0, 0, 0], ["O", "4c", 0.4739, 0.25, 0.5968], ["O", "8d", 0.2, 0.5488, 0.6945]], "relaxed_in": "r²SCAN", "starting_structure": "a calculated one from the Materials Project"}, "ground_state": {"method": "r²SCAN", "program": "our DFT code", "energy_above_hull_meV_per_atom": 14, "magnetic_order": "none"}, "notes_on_the_results": {"notes": ["VASP then ran HSE06 on four of the defect's structures and on the perfect cell, with the atoms held. Those are the states that were stable in r²SCAN or might become so, and the hybrid hasn't tested any other charge. The valence-band top is the perfect cell's highest level, moved by r²SCAN's step from its k-point to the true top, and the gap of 3.2 eV is HSE06's by our DFT code.", "Its levels in HSE06 aren't settled, since not every run finished soundly.", "Counting from the valence-band top, the study from r²SCAN's energies, in the same gap, has (+3/+2) at 2.46 eV; (+2/+1) not settled; (+1/0) not settled. Not all of that study's levels are settled.", "These further numbers aren't settled. By HSE06's own states, at +3 and +2, (+3/+2) lies 1.15 eV below the conduction-band bottom.", "Only its likeliest places were calculated, so a lower one may have been missed. The host's Co may turn high-spin beside a defect, which wasn't sought, so lower states may have been missed.", "The remaining notes are on the crystal's structure and ground state.", "The crystal lies 14 meV per atom above another structure of this formula, one from our own calculations in space group P2_1/m.", "At its size, the gap in r²SCAN is typically 20 to 40% too narrow, by our tests, and can be under half the real one."], "on_the_method": {"known_error": "This sort of defect wasn't checked systematically, but donors' levels deeper than 0.1 eV were 0.3 eV from measured ones on average, and anion vacancies' 0.5 eV."}}, "run_times": {"this_property": ["Our DFT code, r²SCAN single point, 2 runs (20 atoms): 9 s (54 k-points) and 15 s (200 k-points) on 4 vCPUs (AMD EPYC).", "Our DFT code, HSE06 single point with band energies (20 atoms, 90 k-points, bands at 4 k-points): 3.4 min on 16 vCPUs (AMD EPYC).", "Our DFT code, r²SCAN single point with band energies (20 atoms, 96 k-points, bands at 4 k-points): 21 s on 4 vCPUs (AMD EPYC).", "Our DFT code, r²SCAN DFPT Γ-point phonons, permittivity and Born charges with their ground state (20 atoms, 120 k-points, further k-points of its own for the field's response): 3.2 min on 16 vCPUs (AMD EPYC).", "pydefect, finite-size charge corrections, 14 runs: 2 to 4 s each on 4 vCPUs, summing to 34 s.", "Its runs, timed or not, include those on the perfect crystal, and the semilocal search for the defect's structures."]}}